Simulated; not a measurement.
{"formula": "FeRh2O6", "space_group": "P-31m", "property": "magnetic moments under pressure", "method": {"name": "r²SCAN+U (U = 2.5 eV on Fe), from cells of slightly less and more volume with the shape and atoms relaxed, at 0 K", "program": "dft", "known_error": "In our tests of r²SCAN on three strongly magnetic metals, the net moment's fall with pressure was within 12% of the measured one in two of them, but three times too small in YFe₂, and in 29 crystals whose d ln m/d ln V was 1 or more, another meta-GGA found no magnetic order in half, and typically differed by a factor of two in the rest."}, "notes": ["The remaining notes are on the crystal's structure and ground state.", "r²SCAN+U can choose the wrong magnetic order, or give one to a crystal that really has none."], "caution": "The crystal's structure or ground state is in some doubt; see the notes after the results.", "values": {"log_moment_slope_with_log_volume": 0.42, "hydrostatic_bulk_modulus_GPa": 185}, "structure": {"cell": {"a": 4.991, "c": 4.325}, "sites": [["Fe", "1a", 0, 0, 0], ["Rh", "2d", "1/3", "2/3", 0.5], ["O", "6k", 0.3435, 0, 0.2512]], "relaxed_in": "r²SCAN+U (U = 2.5 eV on Fe)", "starting_structure": "a calculated one from the Alexandria database"}, "ground_state": {"method": "r²SCAN+U", "program": "dft", "energy_above_hull_meV_per_atom": 137, "magnetic_order": "ferrimagnetic", "kind_of_order_is_decided_in_this_method": false}, "notes_on_the_results": {"notes": ["With 2% less and more volume (steps of 0.02 in ln V), and the shape and atoms relaxed, in the same magnetic order, the pressure changes by +3.85 and −3.54 GPa, which is a bulk modulus of 185 GPa. Each 1% of volume changes a by 0.22% and c by 0.57%.", "The integral of the spin density's size, which is 0.74 μB per atom, changes by −0.90% when squeezed and by +0.78% when stretched, so d ln m/d ln V is 0.42. The net moment doesn't change.", "The remaining notes are on the crystal's structure and ground state.", "The magnetic order is undecided, since the lowest states are too close to rank with confidence.", "The Rh ions lie on a symmetry axis and, by a rough count from the net moment, may have their d level partly filled. Uniform strains that split it led to no clearly lower state, but no run started from a Jahn–Teller distortion that alternates from ion to ion. So r²SCAN+U could have missed a gap that needs such a distortion, or an order of the orbitals or charges.", "The crystal comes out as a metal with its U, which suits insulators: a U favours moments, and an order of charges or orbitals that would open a gap can be missed.", "The ground state leaves out spin–orbit coupling, which is strong on Rh, and can change or remove the moments, and with them the order and any gap."]}, "run_times": {"this_property": ["r²SCAN+U relaxation in a fixed cell, 5 runs (9 atoms, 1,200 k-points, spin-polarised): from 15 s (1 step) to 19 s (4 steps) on 16 vCPUs, summing to 86 s."]}}